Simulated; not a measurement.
{"formula": "Ca7ZrN6", "space_group": "Ibam", "property": "band gap", "method": {"name": "HSE06, without phonons or spin–orbit coupling, but for the values that name the coupling", "program": "dft", "known_error": "In our tests on 150 semiconductors to which it gave 1 to 4 eV, HSE06 missed the measured gap by 0.3 eV on average, and was up to about 1 eV too narrow in ionic ones."}, "notes": ["HSE06's band edges were sought on its k-mesh, at points where the ground state's bands lie at or near their edges, and where its own levels pointed to a narrower gap. So a place that symmetry doesn't fix is usually taken from those bands, and is only rough.", "Coordinates of k are in the reciprocal axes of the conventional cell."], "values": {"band_gap_eV": 2.08, "gap_type": "indirect", "valence_top_at": "near k = (0, 0.86, 0)", "conduction_bottom_at": "Γ", "least_direct_gap_eV": 2.23, "least_direct_gap_at": "Γ", "band_gap_with_spin_orbit_eV": 2.07}, "structure": {"cell": {"a": 6.361, "b": 11.737, "c": 12.959}, "sites": [["Ca", "4a", 0, 0, 0.25], ["Ca", "8j", 0.2173, 0.0431, 0], ["Ca", "16k", 0.1125, 0.2724, 0.1217], ["Zr", "4b", 0.5, 0, 0.25], ["N", "8j", 0.1218, 0.8433, 0], ["N", "16k", 0.2003, 0.3914, 0.3286]], "relaxed_in": "r²SCAN", "starting_structure": "a calculated one from the Materials Project"}, "ground_state": {"method": "r²SCAN", "program": "dft", "energy_above_hull_meV_per_atom": 58, "band_gap_eV": 1.6, "magnetic_order": "none"}, "notes_on_the_results": {"notes": ["The gap with spin–orbit coupling is HSE06's, less the 0.01 eV that the coupling takes from the gap in r²SCAN on this structure."]}, "run_times": {"this_property": ["HSE06 single point with band energies (28 atoms, 24 k-points, bands at 2 k-points): 42 s on 16 vCPUs (AMD EPYC).", "r²SCAN+SOC single point with band energies (28 atoms, 24 k-points, with a search for the band edges over many further k-points): 26 s on 16 vCPUs (AMD EPYC).", "Together these used 18 vCPU-minutes.", "Of these, the runs added for a study of the band edges with spin–orbit coupling (methods run: r²SCAN+SOC) used 6.9 vCPU-minutes.", "A calculation may also rest on runs that weren't added for it."]}}